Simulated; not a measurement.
{"formula": "Ti3VS6", "space_group": "R-3", "property": "Bader charges", "method": {"name": "r²SCAN, with Bader's analysis of the density", "program": "our DFT code", "known_error": "In our tests on over 100 crystals, our DFT code's and VASP's mean charges of an element differed by 0.01 e in the median, and by about 0.3 e at most, in perchlorates, where our DFT code's match a calculation with all the electrons."}, "notes": ["A Bader charge is not an oxidation state: in a salt it's usually smaller, and in an alloy it also counts how the atoms share the space.", "Our own script averages the atoms' charges, and gives any maximum of the density on a bond between two like atoms of a non-metal or metalloid to those atoms.", "Electrons between the atoms, as in an electride, count as an atom's unless the density has a maximum there.", "The remaining notes are on the crystal's structure and ground state.", "Without a U, r²SCAN can turn an insulating sulfide or selenide with moments into a metal, as r²SCAN did GaV₄S₈ in our tests, though most such metals had no gap in HSE06 either.", "r²SCAN can give a metal moments that are too large, or that the real one lacks, and can choose the wrong order."], "caution": "The crystal's structure or ground state is in some doubt; see the notes after the results.", "structure": {"cell": {"a": 5.921, "c": 17.581}, "sites": [["Ti", "3a", 0, 0, 0], ["Ti", "6c", 0, 0, 0.3298], ["V", "3b", 0, 0, 0.5], ["S", "18f", 0.003, 0.3381, 0.2509]], "relaxed_in": "r²SCAN", "starting_structure": "a calculated one from the Materials Project"}, "values": {"mean_charges_e": {"Ti": 1.75, "V": 1.4, "S": -1.11}, "mean_basin_volumes_Å3": {"Ti": 9.1, "V": 10.2, "S": 23.4}}, "ground_state": {"method": "r²SCAN", "program": "our DFT code", "energy_above_hull_meV_per_atom": 0, "magnetic_order": "antiferromagnetic"}, "notes_on_the_results": {"notes": ["The remaining notes are on the crystal's structure and ground state.", "In its magnetic order, a distortion strains the crystal by up to 0.3% and shifts atoms by up to 0.03 Å, which is averaged out in the structure that is given."]}, "run_times": {"this_property": ["Our DFT code, r²SCAN single point with Bader charges (20 atoms, 324 k-points, spin-polarised): 2.7 min on 16 vCPUs (AMD EPYC)."]}}